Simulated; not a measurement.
{"formula": "C9H11N3O2S", "space_group": "Cc", "property": "effective masses", "method": {"name": "r²SCAN+rVV10 without spin–orbit coupling or phonons, as the bare bands' conductivity masses, averaged over each edge's carriers at 300 K", "program": "The DFT code and BoltzTraP2 26.3.1"}, "notes": ["A carrier's mass is the harmonic mean over directions.", "The distance to the next band is the least at one k-point, among the states within 0.1 eV of the edge.", "A density-of-states mass gives the effective density of states at 300 K, and can lie under the conductivity mass where a band isn't parabolic.", "Values are capped at 50 mₑ. A heavier mass is only rough, and the interpolation's noise can make it far too light.", "Coordinates of k are in the reciprocal axes of the conventional cell.", "The remaining notes are on the crystal's structure and ground state.", "In a crystal of molecules, the gap in r²SCAN+rVV10 was typically 35 to 45% narrower than by G₀W₀ in our tests."], "structure": {"cell": {"a": 17.499, "b": 4.653, "c": 12.188, "beta": 106.96}, "sites": [["C", "4a", 0, 0.0094, 0], ["C", "4a", 0.0726, 0.2858, 0.3969], ["C", "4a", 0.2079, 0.4134, 0.246], ["C", "4a", 0.2365, 0.3608, 0.1521], ["C", "4a", 0.2439, 0.38, 0.8248], ["C", "4a", 0.3003, 0.4821, 0.637], ["C", "4a", 0.3091, 0.2187, 0.8132], ["C", "4a", 0.3355, 0.2709, 0.716], ["C", "4a", 0.348, 0.02, 0.9016], ["H", "4a", 0.056, 0.3641, 0.3089], ["H", "4a", 0.0701, 0.4597, 0.4555], ["H", "4a", 0.1339, 0.2042, 0.4199], ["H", "4a", 0.1575, 0.2898, 0.2539], ["H", "4a", 0.1611, 0.056, 0.0976], ["H", "4a", 0.2217, 0.3367, 0.8976], ["H", "4a", 0.3226, 0.4773, 0.0644], ["H", "4a", 0.3268, -0.0122, 0.4775], ["H", "4a", 0.4151, -0.0204, 0.7617], ["H", "4a", 0.435, 0.2236, 0.5697], ["H", "4a", 0.4876, 0.4601, 0.3298], ["O", "4a", 0.2031, 0.1576, 0.0738], ["O", "4a", 0.396, 0.1164, 0.6974], ["N", "4a", 0.0166, 0.0624, 0.4036], ["N", "4a", 0.4077, 0.139, 0.3961], ["N", "4a", 0.4432, 0.2904, 0.4941], ["S", "4a", 0.047, 0.1398, 0.6293]], "relaxed_in": "r²SCAN+rVV10", "starting_structure": "a measured one from the Crystallography Open Database"}, "values": {"electron_mass_mₑ": 5.6, "electron_masses_by_direction_mₑ": {"along b": 3.1, "at 4° from [101]": 5.4, "at 17° from [10−1]": 29}, "electron_density_of_states_mass_mₑ": 6.2, "effective_density_of_conduction_states_at_300_K_per_cm3": 3.9e+20, "conduction_bottom_at": "near k = (0.03, 0.49, 0)", "distance_to_the_next_conduction_band_eV": 0.0, "hole_mass_mₑ": 14, "hole_masses_by_direction_mₑ": {"along b": 7.7, "at 4° from [101]": 13, "at 17° from [10−1]": "over 50"}, "hole_density_of_states_mass_mₑ": 11, "effective_density_of_valence_states_at_300_K_per_cm3": 9.8e+20, "valence_top_at": "near k = (0.03, 0.49, 0)", "distance_to_the_next_valence_band_eV": 0.0}, "ground_state": {"method": "r²SCAN+rVV10", "program": "dft", "energy_above_hull_meV_per_atom": 220, "magnetic_order": "none"}, "notes_on_the_results": {"notes": ["Holes, whose edge lies at a point near k = (0.03, 0.49, 0): 7.70 mₑ along b, 13.1 at 4° from [101] and 66 at 17° from [10−1], with a harmonic mean of 13.5. Their density-of-states mass, with all bands and valleys, is 11.5 mₑ. At the edge's own wavevector, the next band lies 0.07 eV lower. Among the states within 0.1 eV of the edge, that vertical distance falls to zero."], "on_the_method": {"known_error": "We have no test on crystals of molecules or on bands as narrow as its electrons' and holes', whose masses depend strongly on the functional, and whose real carriers often hop as small polarons."}}, "run_times": {"this_property": ["r²SCAN+rVV10 single point with band energies, 6 runs (52 atoms, 25 k-points): from 8 s (bands at 2 k-points) to 1.9 min (bands at 320 k-points) on 16 vCPUs (AMD EPYC), summing to 4.6 min.", "BoltzTraP2, band interpolation and Boltzmann transport (52 atoms, 5 bands, 250 irreducible k-points): 3 s on 4 vCPUs (AMD EPYC).", "Together these used 74 vCPU-minutes."]}}